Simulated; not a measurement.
{"formula": "AuIn2", "space_group": "Fm-3m", "property": "relaxed structure and ground state", "method": {"name": "PBE+D3", "program": "dft", "in_general": "The crystal is relaxed with density functional theory in a plane-wave PAW code, using PBE+D3, with spin. That is PBE, a GGA functional, with the D3(BJ) correction for dispersion forces. DFT starts from a learned potential's guess (PET-MAD or PET-OMat) where that lies near the starting structure, and from the starting structure too where the guess goes far. A few collinear magnetic orders are tried wherever a moment survives, and the relaxation keeps the starting symmetry unless such an order lowers it. All this is at 0 K, for perfectly ordered crystals, without zero-point energy, spin–orbit coupling or a Hubbard U."}, "values": {"volume_Å3_per_atom": 23.8, "density_g_per_cm3": 9.92, "formation_energy_eV_per_atom": -0.205, "band_gap_eV": 0.0, "magnetic_order": "none"}, "structure": {"cell": {"a": 6.585}, "sites": [["Au", "4a", 0, 0, 0], ["In", "8c", 0.25, 0.25, 0.25]], "relaxed_in": "PBE+D3", "starting_structure": "a measured one from the Crystallography Open Database", "before_relaxation": {"space_group": "Fm-3m", "cell": {"a": 6.502}, "sites": [["Au", "4a", 0, 0, 0], ["In", "8c", 0.25, 0.25, 0.25]]}}, "measured": ["Measured at an unlisted temperature: a = 6.502 Å (Wyckoff, Crystal Structures, volume 1, 1963; COD 9009001). The relaxed volume is 3.9% larger."], "notes_on_the_results": {"notes": ["Relaxed AuIn₂: space group Fm-3m, 3 atoms in the primitive cell, 23.80 Å³ per atom, 9.92 g/cm³", "Neighbours: Au has 8 In at 2.85 Å [cube]. In has 4 Au at 2.85 Å and 6 In at 3.29 Å.", "Formation energy: −0.205 eV per atom, from fcc Au (space group Fm-3m) and fcc In (space group Fm-3m, not its usual form).", "Magnetism: no moments. No lower state came from starting with parallel spins.", "Band gap (PBE+D3): none, so it is a metal. The density of states at the Fermi level, averaged over about 0.1 eV, is 0.35 per eV per atom."]}, "run_times": {"this_calculation": ["PBE+D3 single point, 4 runs (3 atoms): from 1 s (5×5×5 k-mesh, spin-polarised) to 3 s (432 k-points, spin-polarised, light settings) on 4 vCPUs, summing to 6 s.", "PBE+D3 relaxation, 2 runs (3 atoms, 4 steps): 3 s (8×8×8 k-mesh) and 7 s (14×14×14 k-mesh) on 4 vCPUs (AMD EPYC).", "PBE+D3 single point with band energies (3 atoms, 9×9×9 k-mesh, bands at 108 k-points): 2 s on 4 vCPUs (AMD EPYC).", "s-dftd3, D3 dispersion energies at several volumes (3 atoms): 1 s on 4 vCPUs (Intel Xeon).", "Together these used 76 vCPU-seconds."]}}